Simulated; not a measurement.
{"formula": "Cs2PtSb2", "space_group": "Cmcm", "property": "phonon spectrum", "method": {"name": "harmonic phonons by finite displacements in r²SCAN+rVV10", "program": "Our DFT code for the forces and phonopy 4.13 for the interpolation, with our own scripts for the force constants and sums", "known_error": "In our tests of r²SCAN, 11 of 136 crystals with a measured structure had an imaginary mode, and in 7 crystals whose lowest mode was at 20i to 73i cm⁻¹, VASP's lay within 9 cm⁻¹ of it."}, "notes": ["The force constants are from frozen waves at 6 distinct wavevectors, on a superlattice that is at least 13 Å across.", "The LO–TO splitting is from Born charges and ε∞ found by perturbation theory in our DFT code with r²SCAN.", "The optical frequencies at Γ are without the shift of the longitudinal modes.", "The zone's boundary is listed only where a wave doubles the cell.", "The dispersion's lines are in the reciprocal axes of the conventional cell, and run from Γ up to the wave that doubles the primitive cell. A point with * is interpolated, which is least sure for the lowest branches, and can make a real mode imaginary. At ζ = 0 the longitudinal modes have their shift for that direction.", "A negative frequency is an imaginary one.", "Wavevectors q are in the reciprocal axes of the conventional cell. After ≡ comes the shortest equivalent one.", "The values leave out spin–orbit coupling.", "The remaining notes are on the crystal's structure and ground state.", "Without spin–orbit coupling, a narrow gap in r²SCAN+rVV10 of a compound of Sb, Te, Hg or Tl can be too wide as well as too narrow."], "caution": "Some of these results are doubtful; see the notes after them.", "structure": {"cell": {"a": 7.438, "b": 15.009, "c": 6.873}, "sites": [["Cs", "4c", 0, 0.1972, 0.25], ["Cs", "4c", 0, 0.6042, 0.25], ["Pt", "4a", 0, 0, 0], ["Sb", "8g", 0.1884, 0.9015, 0.25]], "relaxed_in": "r²SCAN+rVV10", "starting_structure": "a calculated one from the Materials Project"}, "values": {"has_imaginary_modes": true, "most_imaginary_frequency_cm-1": -17, "most_imaginary_at": "q = (1, 0, 1/2) ≡ (0, 1, 1/2)", "highest_frequency_cm-1": 216, "optical_frequencies_at_gamma_cm-1": [18, 27, 32, 38, 41, 42, 49, 49, 52, 55, 58, 66, 69, 71, 72, 72, 86, 104, 113, 115, 118, 128, 132, 138, 178, 209, 214], "highest_longitudinal_frequency_at_gamma_cm-1": 216, "frequencies_at_zone_boundary_cm-1": {"q = (1, 0, 1/2) ≡ (0, 1, 1/2)": [-17, -17, 26, 26, 31, 31, 38, 38, 46, 46, 52, 52, 55, 55, 67, 67, 70, 70, 83, 83, 113, 113, 114, 114, 126, 126, 160, 160, 213, 213], "q = (1, 0, 0) ≡ (0, 1, 0)": [-14, 18, 19, 25, 27, 30, 33, 42, 45, 50, 51, 54, 55, 59, 65, 69, 72, 72, 77, 85, 105, 113, 116, 119, 127, 132, 139, 178, 209, 216], "q = (1/2, 1/2, 1/2)": [5, 5, 27, 27, 34, 34, 37, 37, 45, 45, 54, 54, 57, 57, 63, 63, 70, 70, 81, 81, 114, 114, 116, 116, 128, 128, 161, 161, 214, 214], "q = (0, 0, 1/2)": [7, 7, 26, 26, 32, 32, 37, 37, 49, 49, 50, 50, 52, 52, 63, 63, 71, 71, 81, 81, 114, 114, 116, 116, 126, 126, 160, 160, 214, 214], "q = (1/2, 1/2, 0)": [9, 16, 19, 19, 32, 34, 37, 44, 45, 52, 53, 55, 57, 58, 66, 68, 71, 72, 76, 85, 104, 113, 119, 121, 127, 133, 140, 178, 210, 215]}, "dispersion_cm-1": {"(ζ, 0, 0)": {"ζ = 0": [0, 0, 0, 18, 29, 32, 38, 41, 42, 49, 49, 52, 58, 59, 66, 69, 72, 72, 76, 86, 104, 113, 118, 122, 128, 132, 138, 178, 209, 214], "ζ = 1/2*": [10, 18, 18, 21, 33, 34, 35, 44, 45, 51, 53, 56, 57, 58, 64, 69, 70, 71, 77, 84, 104, 113, 119, 121, 127, 133, 140, 178, 210, 215], "ζ = 1": [-14, 18, 19, 25, 27, 30, 33, 42, 45, 50, 51, 54, 55, 59, 65, 69, 72, 72, 77, 85, 105, 113, 116, 119, 127, 132, 139, 178, 209, 216]}, "(0, ζ, 0)": {"ζ = 0": [0, 0, 0, 18, 27, 32, 38, 41, 42, 49, 51, 52, 55, 58, 69, 69, 71, 72, 72, 94, 104, 113, 115, 118, 128, 132, 138, 178, 209, 216], "ζ = 1/2*": [8, 12, 16, 19, 23, 32, 35, 42, 46, 48, 50, 53, 56, 57, 65, 70, 71, 72, 78, 88, 105, 113, 115, 119, 127, 132, 138, 178, 209, 216], "ζ = 1": [-14, 18, 19, 25, 27, 30, 33, 42, 45, 50, 51, 54, 55, 59, 65, 69, 72, 72, 77, 85, 105, 113, 116, 119, 127, 132, 139, 178, 209, 216]}, "(0, 0, ζ)": {"ζ = 0": [0, 0, 0, 18, 27, 32, 40, 41, 42, 49, 49, 55, 55, 58, 66, 71, 72, 72, 74, 86, 104, 113, 115, 118, 128, 132, 138, 178, 209, 214], "ζ = 1/4*": [9, 11, 17, 24, 28, 31, 38, 38, 45, 46, 51, 54, 54, 54, 67, 67, 71, 72, 77, 85, 108, 113, 118, 119, 121, 131, 146, 172, 212, 214], "ζ = 1/2": [7, 7, 26, 26, 32, 32, 37, 37, 49, 49, 50, 50, 52, 52, 63, 63, 71, 71, 81, 81, 114, 114, 116, 116, 126, 126, 160, 160, 214, 214]}}, "density_of_states": {"bin_width_cm-1": 20, "percent_of_modes": [7, 17, 19, 18, 4, 12, 8, 3, 3, 0, 7], "percent_imaginary": 1.5}, "mean_frequency_cm-1": null, "zero_point_energy_meV_per_atom": null, "vibrational_entropy_J_per_K_mol_atoms": null, "isochoric_heat_capacity_J_per_K_mol_atoms": null}, "ground_state": {"method": "r²SCAN+rVV10", "program": "our DFT code", "energy_above_hull_meV_per_atom": 0, "magnetic_order": "none"}, "notes_on_the_results": {"notes": ["There are imaginary modes at 2 of the 6 wavevectors that were calculated. The lowest calculated mode is 17i cm⁻¹ at q = (1, 0, 1/2) ≡ (0, 1, 1/2). It has 45% of its kinetic energy on Pt, 29% on Cs and 26% on Sb. Pt moves furthest. So the crystal would probably distort at 0 K, unless zero-point motion prevents it. Heat can make such a structure stable, which harmonic phonons can't show.", "The sums over the modes don't count as values, since they need every mode to be real. With every imaginary mode, which is 1.5% of all, taken as a real one of the same size, the sums over the zone give a mean frequency of 80 cm⁻¹, a zero-point energy of 14.9 meV per atom, and at 298 K an entropy of 55.6 and a heat capacity of 24.5 J/(K·mol of atoms). The lowest gap in the spectrum runs from 94 to 104 cm⁻¹."]}, "run_times": {"this_property": ["Our DFT code, r²SCAN+rVV10 single point (10 atoms, 128 k-points): 20 s on 4 vCPUs (AMD EPYC).", "Our DFT code, r²SCAN+rVV10 single point, 47 runs: from 13 s (10 atoms, 128 k-points) to 47 s (20 atoms, 64 k-points) on 16 vCPUs (AMD EPYC), summing to 25 min.", "Our DFT code, r²SCAN DFPT permittivity and Born charges with their ground state (10 atoms, 72 k-points, 252-point k-mesh for the density and further k-points of its own for the field's response): 3.1 min on 16 vCPUs (AMD EPYC).", "phonopy, phonon spectrum and thermal properties from given force constants (10 atoms): 2 s on 4 vCPUs (AMD EPYC).", "phonopy, phonon density of states from given force constants (10 atoms): 2 s on 4 vCPUs (AMD EPYC).", "phonopy, phonon dispersion from given force constants (10 atoms): 2 s on 4 vCPUs (AMD EPYC).", "Together these used 7.6 vCPU-hours."]}}